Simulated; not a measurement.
{"formula": "La3Zn3Ge2SbO14", "space_group": "P321", "property": "band gap", "method": {"name": "HSE06, without phonons or spin–orbit coupling, but for the values that name the coupling", "program": "dft"}, "notes": ["HSE06's band edges were sought on its k-mesh, at points where the ground state's bands lie at or near their edges, and where its own levels pointed to a narrower gap. So a place that symmetry doesn't fix is usually taken from those bands, and is only rough.", "The change that spin–orbit coupling makes to the gap is from HSE06 made self-consistent with it.", "Coordinates of k are in the reciprocal axes of the conventional cell."], "structure": {"cell": {"a": 8.328, "c": 5.238}, "sites": [["La", "3e", 0.4213, 0, 0], ["Zn", "3f", 0.7633, 0, 0.5], ["Ge", "2d", "1/3", "2/3", 0.5502], ["Sb", "1a", 0, 0, 0], ["O", "2d", "1/3", "2/3", 0.2169], ["O", "6g", 0.0837, 0.2238, 0.2192], ["O", "6g", 0.1516, 0.6811, 0.6994]], "relaxed_in": "r²SCAN", "starting_structure": "a measured one from the Crystallography Open Database"}, "values": {"band_gap_eV": 4.77, "gap_type": "indirect", "valence_top_at": "near k = (0.29, 0.35, 0.5)", "conduction_bottom_at": "Γ", "least_direct_gap_eV": 4.84, "least_direct_gap_at": "Γ", "band_gap_with_spin_orbit_eV": 4.77, "least_direct_gap_with_spin_orbit_eV": 4.83}, "ground_state": {"method": "r²SCAN", "program": "dft", "energy_above_hull_meV_per_atom": 3, "band_gap_eV": 3.55, "band_gap_with_spin_orbit_eV": 3.55, "magnetic_order": "none"}, "notes_on_the_results": {"notes": ["The remaining notes are on the crystal's structure and ground state.", "The crystal's relaxation began in space group C2 with 23 atoms in the primitive cell, and ended within 0.03 Å of the higher symmetry of space group P321."], "on_the_method": {"known_error": "In our tests on crystals other than halides to which it gave 4 to 6 eV, HSE06 missed 14 measured band gaps by 0.4 eV on average, nearly always too narrow, and 28 edges of absorption by as much, either way."}}, "run_times": {"this_property": ["HSE06 single point with band energies, 2 runs (23 atoms): 28 s (12 k-points, bands at 1 k-point) and 63 s (32 k-points, bands at 3 k-points) on 16 vCPUs (AMD EPYC).", "HSE06+SOC single point with band energies (23 atoms, 12 k-points, bands at 1 k-point): 2.7 min on 32 vCPUs (AMD EPYC).", "Together these used 1.8 vCPU-hours."]}}